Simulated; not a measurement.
{"material": "amorphous Sn₅₅Ga₂₅Si₂₀ oxide", "family": "amorphous oxide semiconductors", "design": {"base": "Sn", "second": "Si", "second_percent": 20, "third": "Ga", "third_percent": 25, "fourth": null, "fourth_percent": 0}, "nominal_atomic_percent": {"Ga": 8.7, "O": 65.22, "Si": 6.96, "Sn": 19.13}, "method": "One cell of this glass, which learned potentials quenched from the melt and DFT then relaxed. One cell's values scatter about the glass's. Springs kept the hot anions from pairing. So fast a quench leaves more disorder than a real glass has, and the composition may really crystallise or unmix. VASP then calculated the cells in r²SCAN+rVV10 at one k-point, without spin. A cell counts as relaxed if no force is over 0.15 eV/Å. A learned potential proposes how the ions follow a strain or a field, and directions in which it slides are pinned. That can leave one cell's modulus a fifth too high. The moduli are Voigt's averages, an upper bound. Neighbours are counted within 1.32 times the cation's usual distance to its three nearest anions, and their means are over the cations. The mean bond length averages each kind of bond's median. The formation energy is from the elements' crystals and molecules, whose runs had their own cutoff and k-meshes, with no correction. The electrons' responses are plain r²SCAN's. ε∞ is from our DFT code, by perturbation theory on a 3×3×3 mesh, with the cells as VASP had relaxed them. The ions' part of κ is VASP's, with Born charges from a finite field at one k-point. The spectrum is VASP's, of independent electrons on a 3×3×3 mesh, with the empty bands raised by HSE06's shift. Tauc's line is fitted where α is 30,000 to 200,000 per cm, and no gap is given where it ends well below the cells' lowest transitions. The index is at 633 nm, from our DFT code's ε∞, with that spectrum's dispersion.", "check_against_measurements": {"summary": "Against measurements on dense films and bulk glasses of oxides and oxynitrides, this method's mean error, and its root-mean-square error in a change, were: density 1% low and 5% (45 cases); Young's modulus 18% low and 21% (29 cases); index 1% high and 3% (34 cases); dielectric constant κ 3% low and 37% (76 cases); Tauc gap 13% low and 23% (31 cases, and 1 with no value). Over amorphous materials of all sorts, they were 1% high and 2% for 50 bond lengths, and 1% high and 13% for 53 coordination numbers. No formation energy or thermal conductivity was compared. Those cases had ε∞ from VASP's finite field at one k-point, so the index and κ with our DFT code's ε∞ haven't been compared with measurements.", "properties": {"density": {"bar": "met", "least_change_taken_as_resolved": "12%"}, "Young's modulus": {"bar": "missed, with an error in a change of 21% (23% among films), against a bar of 11% and 64% for predicting no change", "least_change_taken_as_resolved": "26%"}, "refractive index": {"bar": "missed, with an error in a change of 4.1% among films, against a bar of 3.5% and 19% for predicting no change", "least_change_taken_as_resolved": "7%"}, "dielectric constant κ": {"bar": "missed, with an error in a change of 37% (45% among films), against a bar of 15% and 90% for predicting no change", "least_change_taken_as_resolved": "57%"}, "mean bond length": {"bar": "missed, with an error in a change of 2.7% among films, against a bar of 2% and 22% for predicting no change", "least_change_taken_as_resolved": "4%"}, "mean coordination number": {"bar": "missed, with an error in a change of 13% (15% among films), against a bar of 10% and 69% for predicting no change", "least_change_taken_as_resolved": "17%"}}}, "atoms_in_the_cell": {"Ga": 8, "O": 64, "Si": 7, "Sn": 19}, "density_g_per_cm3": 5.454, "youngs_modulus_gpa": 123.075, "mean_coordination": 5.235, "mean_bond_length_angstrom": 1.967, "formation_energy_ev_per_atom": -2.033, "static_dielectric_constant": 11.373, "refractive_index": 1.956, "bulk_modulus_gpa": 98.299, "shear_modulus_gpa": 47.655, "electronic_dielectric_constant": 3.692, "hse06_gap_between_levels_at_gamma_ev": 2.932, "failures": [], "structure_from_the_learned_potential": {"cubic_cell_side_angstrom": 10.737, "positions_angstrom": {"Ga": [[1.273, 8.569, 1.495], [8.363, 1.839, 2.443], [1.818, 6.981, 9.196], [1.545, 10.028, 7.793], [7.645, 5.109, 3.124], [5.945, 4.685, 8.641], [1.854, 4.981, 3.426], [4.88, 7.361, 7.341]], "O": [[5.577, 0.736, 7.66], [2.924, 2.661, 9.223], [1.555, 6.612, 4.061], [7.161, 10.283, 10.345], [2.529, 9.178, 6.265], [8.654, 3.505, 3.324], [0.945, 0.839, 8.892], [7.86, 7.579, 10.266], [4.222, 0.176, 0.196], [10.677, 7.977, 5.485], [0.498, 2.099, 5.973], [7.298, 4.1, 7.475], [0.209, 6.231, 9.787], [8.498, 1.488, 8.858], [2.739, 3.823, 5.794], [10.577, 10.386, 6.883], [5.155, 8.488, 0.915], [9.534, 1.04, 4.14], [6.319, 6.317, 7.547], [8.257, 9.34, 8.279], [1.454, 5.085, 1.607], [1.556, 0.693, 3.555], [5.625, 0.065, 4.89], [3.083, 9.039, 2.464], [9.532, 4.66, 6.139], [3.027, 1.105, 6.325], [6.23, 5.48, 10.246], [9.094, 6.695, 7.636], [8.01, 8.038, 5.803], [0.266, 3.395, 0.061], [2.199, 1.982, 1.062], [5.341, 8.062, 3.556], [4.486, 4.341, 7.513], [8.161, 9.156, 3.342], [8.781, 6.196, 4.059], [9.724, 10.73, 10.487], [2.304, 8.009, 0.001], [3.82, 6.481, 5.958], [7.984, 1.857, 0.669], [3.744, 4.52, 3.554], [5.898, 2.714, 9.237], [3.405, 10.323, 8.521], [6.483, 5.304, 4.872], [0.093, 9.509, 3.019], [3.508, 7.58, 8.542], [0.424, 3.442, 8.138], [1.481, 10.331, 0.903], [5.75, 8.66, 8.959], [4.102, 3.996, 0.978], [8.418, 5.675, 1.321], [10.639, 7.297, 1.825], [0.909, 3.449, 3.863], [3.928, 6.492, 2.008], [8.816, 4.983, 9.767], [6.665, 1.496, 3.029], [3.97, 1.485, 3.429], [0.794, 8.359, 8.197], [6.107, 4.858, 2.299], [2.577, 5.187, 9.505], [10.257, 1.308, 1.941], [5.477, 2.685, 5.24], [1.346, 5.88, 7.313], [8.647, 1.955, 6.38], [5.417, 8.767, 6.271]], "Si": [[7.72, 5.972, 10.525], [7.275, 8.89, 9.471], [10.702, 0.384, 3.21], [4.553, 4.992, 2.137], [5.517, 1.529, 4.097], [8.297, 0.705, 10.352], [4.419, 8.019, 2.258]], "Sn": [[0.486, 1.233, 0.15], [9.788, 3.037, 4.931], [10.368, 5.386, 0.751], [4.063, 8.897, 10.047], [10.236, 1.498, 7.637], [9.718, 7.908, 3.637], [2.455, 4.096, 7.795], [1.889, 7.282, 5.874], [7.845, 5.947, 6.189], [9.661, 8.586, 7.152], [2.32, 3.812, 0.211], [2.184, 2.105, 4.856], [4.272, 10.348, 6.486], [4.415, 1.361, 9.294], [10.161, 5.148, 8.184], [4.668, 4.611, 5.465], [3.054, 0.373, 1.937], [6.679, 8.991, 4.631], [7.029, 2.158, 7.57]]}}, "structure_relaxed_by_dft": {"cubic_cell_side_angstrom": 10.709, "positions_angstrom": {"Ga": [[1.277, 8.534, 1.513], [8.355, 1.831, 2.425], [1.801, 6.956, 9.182], [1.535, 10.004, 7.775], [7.624, 5.097, 3.118], [5.936, 4.674, 8.638], [1.859, 4.982, 3.416], [4.878, 7.349, 7.335]], "O": [[5.572, 0.723, 7.64], [2.918, 2.642, 9.193], [1.56, 6.626, 4.037], [7.114, 10.286, 10.31], [2.515, 9.17, 6.241], [8.653, 3.505, 3.293], [0.949, 0.834, 8.856], [7.837, 7.577, 10.254], [4.223, 0.179, 0.218], [10.644, 7.948, 5.481], [0.496, 2.075, 5.946], [7.309, 4.101, 7.462], [0.192, 6.197, 9.771], [8.454, 1.501, 8.807], [2.729, 3.821, 5.772], [10.53, 10.357, 6.858], [5.149, 8.454, 0.901], [9.493, 1.031, 4.113], [6.311, 6.297, 7.53], [8.226, 9.329, 8.256], [1.455, 5.077, 1.599], [1.558, 0.689, 3.547], [5.612, 0.066, 4.871], [3.097, 9.016, 2.476], [9.517, 4.644, 6.122], [3.026, 1.12, 6.317], [6.184, 5.492, 10.242], [9.075, 6.678, 7.626], [7.977, 8.024, 5.804], [0.245, 3.384, 0.062], [2.191, 1.974, 1.061], [5.369, 8.004, 3.536], [4.478, 4.326, 7.496], [8.153, 9.129, 3.333], [8.768, 6.176, 4.067], [9.682, 10.707, 10.434], [2.301, 7.974, 0.017], [3.807, 6.466, 5.943], [7.968, 1.889, 0.65], [3.74, 4.493, 3.545], [5.89, 2.713, 9.209], [3.398, 10.301, 8.511], [6.475, 5.28, 4.856], [0.113, 9.471, 3.016], [3.485, 7.56, 8.518], [0.417, 3.414, 8.117], [1.483, 10.295, 0.896], [5.724, 8.64, 8.927], [4.089, 3.955, 0.968], [8.391, 5.675, 1.33], [10.603, 7.263, 1.818], [0.9, 3.45, 3.846], [3.918, 6.46, 2.002], [8.761, 4.964, 9.744], [6.653, 1.507, 3.019], [3.964, 1.502, 3.433], [0.781, 8.333, 8.188], [6.095, 4.812, 2.286], [2.576, 5.172, 9.481], [10.24, 1.293, 1.924], [5.497, 2.674, 5.269], [1.334, 5.855, 7.291], [8.607, 1.945, 6.326], [5.389, 8.743, 6.238]], "Si": [[7.685, 5.968, 10.509], [7.248, 8.881, 9.452], [10.675, 0.373, 3.201], [4.544, 4.958, 2.12], [5.513, 1.537, 4.095], [8.259, 0.732, 10.302], [4.422, 7.983, 2.251]], "Sn": [[0.486, 1.217, 0.135], [9.766, 3.033, 4.909], [10.333, 5.354, 0.761], [4.041, 8.872, 10.024], [10.198, 1.493, 7.608], [9.707, 7.877, 3.628], [2.447, 4.078, 7.774], [1.883, 7.267, 5.867], [7.833, 5.929, 6.178], [9.628, 8.56, 7.143], [2.305, 3.796, 0.207], [2.183, 2.108, 4.838], [4.259, 10.326, 6.476], [4.419, 1.357, 9.288], [10.119, 5.116, 8.171], [4.661, 4.612, 5.456], [3.048, 0.377, 1.939], [6.668, 8.976, 4.618], [6.987, 2.167, 7.499]]}}, "run_times": ["r²SCAN response to a field in our DFT code, 4 runs (98 to 103 atoms): 27 to 31 s each on one H100."]}